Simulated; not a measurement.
{"formula": "CdP3", "space_group": "Pmmn", "property": "plasma frequency and Fermi velocity", "method": {"name": "r²SCAN", "program": "The DFT code and BoltzTraP2 26.3.1", "known_error": "In our tests on 28 metals, its plasma frequencies missed the measured ones by 13% in the median and were mostly too high, most of all in the magnets Fe and FeSn, at 1.7 and 2.6 times the measured."}, "notes": ["BoltzTraP2 interpolated the bands from 1400 irreducible k-points. The sums over the Fermi surface are at 300 K, without spin–orbit coupling. The plasma frequency is Drude's, unscreened. All electrons are taken to have one mean free path λ, which isn't calculated. Correlations that make electrons heavier are left out."], "caution": "Some of these results are doubtful; see the notes after them.", "structure": {"origin_choice": 2, "cell": {"a": 4.297, "b": 7.48, "c": 5.281}, "sites": [["Cd", "2a", 0.25, 0.25, 0.0746], ["P", "2b", 0.25, 0.75, 0.191], ["P", "4e", 0.25, 0.5017, 0.4123]], "relaxed_in": "r²SCAN", "starting_structure": "a calculated one from the Alexandria database"}, "values": {"plasma_frequency_eV": 4.14, "rms_fermi_velocity_1e5_m_per_s": 12.5, "resistivity_times_mean_free_path_1e-16_ohm_m2": 37.5, "lowest_plasma_frequency_eV": 0.33, "highest_plasma_frequency_eV": 7.14, "resistivity_times_mean_free_path_along_best_axis_1e-16_ohm_m2": 12.7, "resistivity_times_mean_free_path_along_worst_axis_1e-16_ohm_m2": null}, "ground_state": {"method": "r²SCAN", "program": "dft", "energy_above_hull_meV_per_atom": 80, "magnetic_order": "none"}, "notes_on_the_results": {"notes": ["The plasma frequency is 7.14 eV along a, 0.48 along b and 0.33 along c, with a root mean square of 4.14. On their own k-mesh, these sums have 0.089 states per eV and atom at the Fermi level.", "The resistivity times λ is 12.7 × 10⁻¹⁶ Ω m² along a, 968 along b and 3700 along c, with a harmonic mean of 37.5. A product of over 999 isn't given as a value, since it is only rough, and the k-mesh's noise can make it far too low.", "Its free electrons move almost only along one direction. Such a metal often opens a gap by a Peierls distortion, which needs a larger cell or less symmetry than the relaxation allows."]}, "run_times": {"this_property": ["r²SCAN single point with band energies (8 atoms, 280 k-points, bands at 84 k-points): 16 s on 4 vCPUs (Intel Xeon).", "r²SCAN single point with band energies, 6 runs (8 atoms, 280 k-points): from 9 s (bands at 320 k-points) to 19 s (bands at 1,400 k-points) on 16 vCPUs (Intel Xeon), summing to 82 s.", "BoltzTraP2, band interpolation and Boltzmann transport, 4 runs (8 atoms, 2 bands): from 2 s (84 irreducible k-points) to 8 s (1,400 irreducible k-points) on 4 vCPUs (AMD EPYC), summing to 16 s.", "Together these used 24 vCPU-minutes."]}}